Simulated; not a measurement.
{"formula": "CaTiIr2Si", "space_group": "I-4m2", "property": "plasma frequency and Fermi velocity", "method": {"name": "r²SCAN", "program": "The DFT code and BoltzTraP2 26.3.1", "known_error": "In our tests on 28 metals, its plasma frequencies missed the measured ones by 13% in the median and were mostly too high, most of all in the magnets Fe and FeSn, at 1.7 and 2.6 times the measured."}, "notes": ["BoltzTraP2 interpolated the bands from 210 irreducible k-points. The sums over the Fermi surface are at 300 K, without spin–orbit coupling. The plasma frequency is Drude's, unscreened. All electrons are taken to have one mean free path λ, which isn't calculated. Correlations that make electrons heavier are left out."], "structure": {"cell": {"a": 4.01, "c": 11.163}, "sites": [["Ca", "2a", 0, 0, 0], ["Ti", "2c", 0, 0.5, 0.25], ["Ir", "4e", 0, 0, 0.3814], ["Si", "2d", 0, 0.5, 0.75]], "relaxed_in": "r²SCAN", "starting_structure": "a calculated one from the Open Quantum Materials Database"}, "values": {"plasma_frequency_eV": 3.65, "rms_fermi_velocity_1e5_m_per_s": 3.65, "resistivity_times_mean_free_path_1e-16_ohm_m2": 14.7, "lowest_plasma_frequency_eV": 3.56, "highest_plasma_frequency_eV": 3.69, "resistivity_times_mean_free_path_along_best_axis_1e-16_ohm_m2": 14.1, "resistivity_times_mean_free_path_along_worst_axis_1e-16_ohm_m2": 15.9}, "ground_state": {"method": "r²SCAN", "program": "dft", "energy_above_hull_meV_per_atom": 69, "magnetic_order": "none"}, "notes_on_the_results": {"notes": ["The plasma frequency is 3.69 eV in the ab plane and 3.56 along c, with a root mean square of 3.65. On their own k-mesh, these sums have 0.69 states per eV and atom at the Fermi level.", "The resistivity times λ is 14.1 × 10⁻¹⁶ Ω m² in the ab plane and 15.9 along c, with a harmonic mean of 14.7."]}, "run_times": {"this_property": ["r²SCAN single point with band energies, 3 runs (5 atoms, 512 k-points): from 12 s (bands at 89 k-points) to 27 s (bands at 320 k-points) on 4 vCPUs (AMD EPYC), summing to 54 s.", "BoltzTraP2, band interpolation and Boltzmann transport, 2 runs (5 atoms, 4 bands): 5 s (89 irreducible k-points) and 5 s (210 irreducible k-points) on 4 vCPUs (AMD EPYC).", "Together these used 4.3 vCPU-minutes."]}}